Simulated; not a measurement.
{"formula": "PdTiSe2", "space_group": "C2/m", "property": "effective masses", "method": {"name": "r²SCAN+rVV10 without spin–orbit coupling or phonons, as the bare bands' conductivity masses, averaged over each edge's carriers at 300 K", "program": "The DFT code and BoltzTraP2 26.3.1"}, "notes": ["The layers lie in the bc plane.", "A carrier's mass is the harmonic mean over directions.", "The distance to the next band is the least at one k-point, among the states within 0.1 eV of the edge.", "Coordinates of k are in the reciprocal axes of the conventional cell."], "caution": "Some of these results are doubtful; see the notes after them.", "structure": {"cell": {"a": 15.15, "b": 3.512, "c": 6.545, "beta": 94.9}, "sites": [["Pd", "4i", 0.1923, 0, 0.0921], ["Ti", "4i", 0.3449, 0, 0.589], ["Se", "4i", 0.0538, 0, 0.259], ["Se", "4i", 0.1903, 0, 0.7033]], "relaxed_in": "r²SCAN+rVV10", "starting_structure": "a calculated one from the Alexandria database"}, "values": {"electron_mass_mₑ": 1.4, "electron_masses_by_direction_mₑ": {"along b": 0.98, "at 18° from c": 1.3, "at 18° from the normal to the bc plane": 2.9}, "electron_mass_within_layers_mₑ": 1.1, "electron_density_of_states_mass_mₑ": 2.1, "effective_density_of_conduction_states_at_300_K_per_cm3": 7.5e+19, "conduction_bottom_at": "near k = (0, 0, 0.4)", "distance_to_the_next_conduction_band_eV": 0.11, "hole_mass_mₑ": 0.6, "hole_masses_by_direction_mₑ": {"along b": 0.45, "at 5° from the normal to the ab plane": 0.48, "at 5° from a": 1.4}, "hole_mass_within_layers_mₑ": 0.47, "hole_density_of_states_mass_mₑ": 2.2, "effective_density_of_valence_states_at_300_K_per_cm3": 8.1e+19, "valence_top_at": "near k = (0.77, 0.4, 0.33)", "distance_to_the_next_valence_band_eV": 0.19}, "ground_state": {"method": "r²SCAN+rVV10", "program": "dft", "energy_above_hull_meV_per_atom": 149, "magnetic_order": "none"}, "notes_on_the_results": {"notes": ["HSE06 puts the conduction bottom near k = (0.29, 0.45, 0.48), so the electrons' masses may differ from these.", "The gap of these bands, 0.59 eV, is well under HSE06's with spin–orbit coupling, 1.12, so their edges may be other states than the real ones, or have other shapes.", "The remaining notes are on the crystal's structure and ground state.", "At its size, the gap in r²SCAN+rVV10 is typically 20 to 40% too narrow, by our tests, and can be under half the real one."], "on_the_method": {"known_error": "These bands' gap is far from HSE06's, which our tests don't cover, and a light band's mass can then be off by a factor of two or more."}}, "run_times": {"this_property": ["r²SCAN+rVV10 single point with band energies, 5 runs (8 atoms, 144 k-points): from 9 s (bands at 82 k-points) to 18 s (bands at 320 k-points) on 16 vCPUs (AMD EPYC), summing to 63 s.", "r²SCAN+rVV10 single point with band energies (8 atoms, 144 k-points, bands at 1 k-point): 11 s on 4 vCPUs (AMD EPYC).", "BoltzTraP2, band interpolation and Boltzmann transport (8 atoms, 5 bands, 584 irreducible k-points): 6 s on 4 vCPUs (Intel Xeon).", "Together these used 18 vCPU-minutes."]}}